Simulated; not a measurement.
{"formula": "SnB2S4", "space_group": "P2_1/c", "property": "refractive index and optical absorption", "method": {"name": "r²SCAN by independent particles, moved to HSE06's gap, without excitons, local fields, phonons or spin–orbit coupling", "program": "dft", "known_error": "In our tests on 54 crystals with direct gaps over 1.2 eV, it missed the refractive index measured below the gap by 3% on average, while Abbe numbers were about a quarter too high, and absorption near the edge was often only half the measured."}, "notes": ["The onsets share the error of HSE06's gap. In our tests on 150 semiconductors to which it gave 1 to 4 eV, HSE06 missed the measured gap by 0.3 eV on average, and was up to about 1 eV too narrow in ionic ones.", "Coordinates of k are in the reciprocal axes of the conventional cell.", "The remaining notes are on the crystal's structure and ground state.", "The gap in r²SCAN is typically 20 to 30% too narrow, by our tests."], "structure": {"cell": {"a": 6.526, "b": 14.295, "c": 6.06, "beta": 111.56}, "sites": [["Sn", "4e", 0.2196, 0.1113, 0.2548], ["B", "4e", 0.2713, 0.7281, 0.8214], ["B", "4e", 0.4686, 0.5803, 0.5816], ["S", "4e", 0.0874, 0.7374, 0.0051], ["S", "4e", 0.2668, 0.0062, 0.8578], ["S", "4e", 0.3771, 0.6003, 0.8445], ["S", "4e", 0.4679, 0.1952, 0.0406]], "relaxed_in": "r²SCAN", "starting_structure": "a guess, made by putting other elements into another crystal's structure, and relaxing or resizing it with learned potentials"}, "values": {"refractive_index_at_long_wavelengths": 2.67, "electronic_permittivity": 7.15, "refractive_index_at_589_nm": 2.9, "refractive_index_at_589_nm_by_polarisation": {"at 41° from c": 2.86, "at 20° from a": 2.9, "along b": 2.94}, "birefringence_at_long_wavelengths": 0.065, "birefringence_at_589_nm": 0.079, "abbe_number": null, "onset_of_direct_absorption_at_1_per_μm_eV": 2.81, "onset_above_band_gap_eV": 0.37, "onset_of_direct_absorption_at_10_per_μm_eV": 3.11, "direct_absorption_at_589_nm_per_μm": 0, "efficiency_of_an_ideal_solar_cell_0.5_μm_thick_by_direct_absorption_percent": 6.6}, "ground_state": {"method": "r²SCAN", "program": "dft", "energy_above_hull_meV_per_atom": 19, "magnetic_order": "none"}, "notes_on_the_results": {"notes": ["Every transition is moved up by 0.44 eV, which makes the least direct gap 2.44 eV, as in HSE06. That is also its band gap.", "The transition across r²SCAN's least direct gap, at the zone-boundary point k = (0.5, 0, 0), is forbidden or nearly so: its Kane energy 2|p|²/m is under 0.01 eV. The first transition at that point whose mean Kane energy is 1 eV or more lies 1.04 eV higher.", "Direct absorption that is under 1 per μm, but can still matter in a thick piece, begins at the least direct gap of 2.44 eV.", "Some polarisation reaches 1 per μm at 2.78 eV, and at 2.89 eV all of them do, a spread of 0.11 eV. The first polarisation lies at 13° from c and the last along b, 90° apart.", "Up to 9 eV, the mean ε₂, smoothed by 0.1 eV, has a peak of 9.6 at 4.5 eV.", "The mean index rises by 0.2303 from 656 to 486 nm, for an Abbe number of 8.3, which doesn't count, since the crystal absorbs at or near those wavelengths.", "Sunlight (AM1.5G) offers 7.0 mA/cm² above the band gap of 2.44 eV, of which a film 500 nm thick on a mirror, with no reflection at its front, absorbs 3.4. With only the radiative loss of a perfect absorber with that gap, a film's efficiency would be 6.6%."]}, "run_times": {"this_property": ["HSE06 single point with band energies (28 atoms, 20 k-points, bands at 8 k-points): 25 s on 32 vCPUs (AMD EPYC).", "r²SCAN single point with independent-particle optics (28 atoms, 40 k-points, 191 bands, k·p interpolation between the k-points): 36 s on 16 vCPUs (AMD EPYC).", "r²SCAN single point with independent-particle optics (28 atoms, 40 k-points, 1 k-point for the optics, 44 empty bands): 13 s on 16 vCPUs (AMD EPYC).", "Together these used 26 vCPU-minutes."]}}